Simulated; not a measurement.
{"film": "amorphous In–Ga–Zn oxide (In:Ga:Zn = 3:1:2)", "defect": "two H in an oxygen vacancy", "method": "Plane-wave PAW DFT in VASP 6.6.1, with the potentials In_d, Ga_d_GW, Zn, O and H, at 450 eV, in a periodic amorphous cell of about 72 metal atoms, made self-consistent at the one k-point (¼, ¼, ¼). Each run begins with a rough one in PBEsol, which in a charged cell gives a BRMIX warning, as it starts from neutral atoms. Every run is a single point at a structure that r²SCAN relaxed in our DFT code, in a cell that a learned potential had quenched. A defect's structure is a minimum from a search about one site. It needn't be the lowest there, nor its charge the stable one. The cell has one defect for about 100 O, and a uniform background cancels any charge. Its O are matched to the perfect film's by the least movement, which also names any vacant site, and a distance from the defect is from the nearest of that site and its H. r²SCAN and LAK are meta-GGAs, and HSE06 is a screened hybrid. A quadrupole coupling, as NMR sees it, is C_Q = eQV_zz/h, where V_zz is the largest principal value in size of the electric field gradient at the nucleus, with the atoms at rest and no spin. η is that tensor's asymmetry, from 0 to 1, and near 1 the sign of C_Q means little. Q is 2.85783 for ²H, −25.58 for ¹⁷O, 772 for ¹¹⁵In, 107 for ⁷¹Ga and 122 for ⁶⁷Zn, in mb (Pyykkö, Mol. Phys. 116, 1328, 2018), the last good to 8%. The cores are frozen, so their polarisation is left out. The atoms described are any H, any hydroxyl's O, the nearest metal to any H on metal and, where electrons are trapped, the nearby metal or pair of metals whose spheres gain most s electrons in r²SCAN. Beside an H, those must also match the metals that hold the electrons in our DFT code. If that leaves no O or no metal, the most changed one is added, which is that within 4 Å whose 1s level the defect moves most, up or down. In, Ga and Zn count as bonded to O within 2.65, 2.35 and 2.5 Å, and to H within 2.45, 2.2 and 2.25, and H to O within 1.3.", "film's_making": "The film is modelled by 7 cubic, periodic and stoichiometric cells of 168 atoms, with no surface and no hydrogen of their own. A learned potential cooled each from a melt, at 10 K/ps from 1,900 to 700 K, at no pressure. 1 more of this film's cells was dropped for beginning to crystallise. r²SCAN relaxed the cells to zero pressure, though a cube keeps a shear stress of about 1 GPa, and aged them: it put a vacancy (neutral, and +2) or a proton at each O, or a hydride beside each metal atom, relaxed, undid that and relaxed again, and kept any form that was over 0.04 eV lower with no O–O or metal–metal bond. A wider search can still find lower ones. A sputtered or ALD film isn't made so, and its structure may differ.", "known_errors": "Against PySCF's r²SCAN with all electrons in 11 small molecules, the gradients at In, Ga and Zn were on average 10 to 12% too small with the usual potentials, and 2 to 4% with semicore ones, which free the next s and p shells. With either they were about 4% too small at O, and 3% too large at H. In four cells of amorphous InGaZnO₄, semicore potentials raised In's by 10%, Ga's by 9% and Zn's by 4%. No value here is corrected for that. In five defects' cells with the usual potentials, a cutoff of 600 eV or four k-points moved an element's in r²SCAN by under 1% on average. No larger cell was tried, and no second code has repeated a film.", "lab_check": "Against seven measured couplings of Zn, Ga and O in crystalline oxides and hydroxides, r²SCAN's median miss was 20%, which misses our bar of 15%, LAK's 20% and HSE06's 18%. r²SCAN's were 20 to 26% too small at three Ga, 43% at the one Zn, and up to 17% too large at three O. With semicore potentials, which we tried afterwards, its median miss was 18%. We found none at In or H, or in a film.", "series": "Quadrupole couplings: pairs of H in oxygen vacancies in amorphous In–Ga–Zn oxide (In:Ga:Zn = 3:1:2)", "cell": {"name": "cell 4, site 73", "atoms_with_no_defect": "In36 Ga12 Zn24 O96", "side_Å": 12.93, "film's_density_g/cm³": 6.19}, "charge": "0", "hydrogen_is": "two H on metals", "metals_about_the_vacant_site_in_the_perfect_film": "In2GaZn", "atoms_within_4_Å_of_the_defect_or_described_below,_by_their_numbers_in_this_cell,_xyz_in_Å": "the vacant site: -0.22 -0.25 0.23; H 167: 0.00 0.00 0.00; H 168: -0.19 -2.03 -1.92; Zn 67: -0.74 -1.56 -3.37; Zn 49: -1.46 -2.57 -0.70; In 24: 1.83 0.12 0.27; In 3: -1.46 0.53 -1.31; Ga 45: -1.29 0.76 1.98; O 161: 0.09 -3.34 0.05; O 155: -2.51 0.82 0.62; O 96: -0.67 -0.82 2.71; O 156: -2.70 -1.20 -1.32; O 87: -0.63 0.32 -3.20; O 153: 0.12 2.33 -1.45; Ga 37: 1.25 -4.25 -1.01; O 115: -2.23 -3.93 -2.26; O 131: -0.13 2.14 1.84; O 82: -0.01 -2.90 -4.61; O 143: 2.25 -3.50 -2.34; Ga 47: 0.36 2.99 0.26; O 76: 2.48 0.05 -1.79; O 141: 2.55 -1.80 0.29; Ga 46: 1.56 -3.58 -4.06; O 137: 2.17 0.10 2.39; O 103: 2.19 2.32 0.80; Zn 65: -1.84 -3.76 -4.26; O 118: -2.34 -1.88 -4.65; O 110: 0.13 -5.58 -1.85; O 148: -2.83 -2.64 1.05; In 6: 1.23 1.21 -3.26; In 18: 3.61 -1.91 -1.48; Zn 57: -3.95 -1.18 0.19; Ga 41: -1.73 -5.53 -1.49; O 152: -2.72 2.16 -1.81; Zn 69: -3.96 -3.09 -1.94; In 33: 1.21 -1.26 3.74; In 31: -2.21 -2.21 3.05", "about_this_form": ["A wider search in r²SCAN has since found a lower form at this site and charge.", "The perfect film here is a lower form of the cell, to which the search for this defect led.", "The film doesn't go back once this defect is undone, so its changes include a lasting rearrangement."], "nuclei": [{"nucleus": "²H of atom 167", "is": "an H on metal", "neighbours_(and_how_many_O_each_metal_has)": "In at 1.85 Å (4 O), In at 2.04 Å (5 O); nearest O at 2.71 and 2.75 Å", "C_Q_MHz": {"r²SCAN": 0.057, "LAK": 0.059, "HSE06": 0.059}, "η": {"r²SCAN": 0.19, "LAK": 0.19, "HSE06": 0.19}}, {"nucleus": "²H of atom 168", "is": "an H on metal", "neighbours_(and_how_many_O_each_metal_has)": "Zn at 1.62 Å (3 O), Zn at 1.84 Å (4 O); nearest O at 2.38 and 2.72 Å", "C_Q_MHz": {"r²SCAN": 0.053, "LAK": 0.055, "HSE06": 0.055}, "η": {"r²SCAN": 0.37, "LAK": 0.37, "HSE06": 0.39}}, {"nucleus": "¹⁷O of atom 148", "is": "the most changed O within 4 Å", "neighbours_(and_how_many_O_each_metal_has)": "Zn at 2.03 Å (4 O), In at 2.12 Å (6 O), In at 2.14 Å (5 O), Zn at 2.23 Å (4 O)", "from_the_defect_Å": 3.64, "in_the_perfect_film": "Zn at 2.03 Å (4 O), Zn at 2.04 Å (5 O), In at 2.14 Å (5 O), In at 2.19 Å (5 O)", "moved_from_there_Å": 0.22, "in_the_perfect_film_in_r²SCAN": {"C_Q_MHz": -2.72, "η": 0.58}, "C_Q_MHz": {"r²SCAN": 2.55, "LAK": 2.36, "HSE06": 2.73}, "η": {"r²SCAN": 0.52, "LAK": 0.55, "HSE06": 0.49}}, {"nucleus": "¹¹⁵In of atom 24", "is": "the nearest metal to an H on metal", "neighbours": "O at 2.05, 2.15, 2.16 and 2.30 Å; H at 1.85 Å; nearest metal In at 3.22 Å", "from_the_defect_Å": 1.85, "in_the_perfect_film": "O at 2.06, 2.11, 2.13, 2.14 and 2.33 Å; nearest metal In at 3.17 Å", "moved_from_there_Å": 0.11, "in_the_perfect_film_in_r²SCAN": {"C_Q_MHz": 145, "η": 0.51}, "C_Q_MHz": {"r²SCAN": 164, "LAK": 160, "HSE06": 177}, "η": {"r²SCAN": 0.36, "LAK": 0.35, "HSE06": 0.35}}, {"nucleus": "⁶⁷Zn of atom 67", "is": "the nearest metal to an H on metal", "neighbours": "O at 1.89, 1.97 and 2.07 Å; H at 1.62 Å; nearest metal Zn at 2.62 Å", "from_the_defect_Å": 1.62, "in_the_perfect_film": "O at 1.90, 1.91, 2.02 and 2.04 Å; nearest metal Zn at 2.67 Å", "moved_from_there_Å": 0.48, "in_the_perfect_film_in_r²SCAN": {"C_Q_MHz": 21.3, "η": 0.91}, "C_Q_MHz": {"r²SCAN": 35.4, "LAK": 36.1, "HSE06": 36.4}, "η": {"r²SCAN": 0.27, "LAK": 0.24, "HSE06": 0.24}}], "other_atoms_within_4_Å": {"columns": "the atom (and its neighbours), its distance from the defect in Å, C_Q in MHz in the perfect film in r²SCAN, the same here in r²SCAN, LAK and HSE06, and η here in r²SCAN", "rows": ["Zn 49 (4 O and 1 H, was 4 O) 1.84 -24.0 -34.2 -34.6 -35.5 0.68", "In 3 (5 O and 1 H, was 6 O) 2.04 216 160 158 173 0.92", "Ga 45 (4 O, was 5 O) 2.28 2.4 14.8 15.0 15.3 0.37", "O 161 (InGaZn) 2.38 6.57 5.55 5.22 5.70 0.20", "O 155 (In2Ga, was In2GaZn) 2.55 2.47 -2.66 -2.59 -2.78 0.79", "O 96 (In2Ga) 2.58 5.19 5.48 5.10 5.74 0.43", "O 156 (InZn3, was InZn4) 2.72 0.69 2.35 2.20 -2.58 0.98", "O 87 (In2Zn) 2.72 4.32 3.18 2.93 3.42 0.77", "O 153 (In3Ga) 2.75 -2.96 -3.05 -2.95 -3.15 0.32", "Ga 37 (4 O) 2.79 -16.9 -19.2 -19.2 -20.0 0.71", "O 115 (GaZn3, was GaZn2) 2.82 4.60 3.15 2.99 3.26 0.88", "O 131 (InGa2) 2.82 5.26 5.16 4.87 5.33 0.57", "O 82 (GaZn2) 2.82 -3.96 -3.10 -2.90 -3.30 0.47", "O 143 (InGa2) 2.87 4.34 4.59 4.24 4.83 0.46", "Ga 47 (5 O, was 4 O) 3.03 22.6 22.3 22.6 23.2 0.18", "O 76 (In3Zn) 3.06 2.68 2.56 2.40 2.74 0.27", "O 141 (In3) 3.13 3.65 3.98 3.59 4.29 0.56", "Ga 46 (4 O) 3.17 -18.9 -14.8 -14.8 -15.6 0.83", "O 137 (In4) 3.24 1.20 1.21 1.15 1.27 0.45", "O 103 (In3Ga) 3.29 -3.60 -3.77 -3.55 -3.94 0.89", "Zn 65 (4 O, was 5 O) 3.34 -16.6 -26.1 -26.4 -27.2 0.72", "O 118 (GaZn3) 3.47 -3.01 -2.71 -2.56 -2.87 0.70", "O 110 (Ga2Zn2) 3.57 -4.24 -3.57 -3.44 -3.69 0.61", "In 6 (6 O) 3.69 -353 374 370 394 0.91", "In 18 (6 O) 3.82 -296 -281 -279 -296 0.77", "Zn 57 (4 O, was 5 O) 3.85 17.1 -22.7 -23.1 -23.6 0.43", "Ga 41 (4 O) 3.85 -20.6 -12.7 -12.8 -13.2 0.51", "O 152 (In3Zn) 3.92 1.74 1.57 1.50 1.60 0.86", "Zn 69 (5 O) 3.92 -25.3 26.0 26.4 -26.7 1.00", "In 33 (6 O) 3.92 270 248 246 260 0.63", "In 31 (5 O) 3.97 -178 -218 -218 -228 0.09"]}, "run_times": ["r²SCAN ground state, with core levels and field gradients, in VASP, 2 runs (168 to 169 atoms): 584 to 608 s each on 16 vCPUs (AMD EPYC, Intel Xeon).", "LAK ground state, with core levels and field gradients, in VASP (169 atoms): 784 s on 16 vCPUs (Intel Xeon).", "HSE06 ground state, with core levels and field gradients, in VASP (169 atoms): 3,368 s on 16 vCPUs (AMD EPYC)."]}